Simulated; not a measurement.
{"formula": "DyZn3", "space_group": "Pnma", "property": "Bader charges", "method": {"name": "r²SCAN, with Bader's analysis of the density", "program": "our DFT code", "known_error": "In our tests on ten compounds of lanthanides with 4f in the core, our DFT code's charge on the lanthanide was 0.03 to 0.08 e higher than VASP's, and no other element's differed by more."}, "notes": ["Sites are numbered by element in the order of the structure's list, and are given only where an element's atoms differ by 0.05 e or more.", "A Bader charge is not an oxidation state: in a salt it's usually smaller, and in an alloy it also counts how the atoms share the space.", "Our own script averages the atoms' charges, and gives any maximum of the density on a bond between two like atoms of a non-metal or metalloid to those atoms.", "Electrons between the atoms, as in an electride, count as an atom's unless the density has a maximum there.", "The remaining notes are on the crystal's structure and ground state.", "Dy is calculated as trivalent, with its 4f electrons held in the core, so their moment and levels are left out. Its PAW file is pslibrary's, regenerated with an added f projector that was set by agreement with VASP."], "values": {"mean_charges_e": {"Dy": 1.5, "Zn": -0.5}, "charges_of_unlike_sites_e": {"Zn1": -0.53, "Zn2": -0.57, "Zn3": -0.39}, "mean_basin_volumes_Å3": {"Dy": 17.3, "Zn": 18.0}}, "structure": {"cell": {"a": 6.628, "b": 4.329, "c": 9.956}, "sites": [["Dy", "4c", 0.2198, 0.25, 0.1606], ["Zn", "4c", 0.0839, 0.25, 0.8534], ["Zn", "4c", 0.2786, 0.25, 0.4558], ["Zn", "4c", 0.4628, 0.25, 0.8944]], "relaxed_in": "r²SCAN", "starting_structure": "a measured one from the Crystallography Open Database"}, "ground_state": {"method": "r²SCAN", "program": "our DFT code", "energy_above_hull_meV_per_atom": 0, "magnetic_order_without_4f_moments": "none"}, "run_times": {"this_property": ["Our DFT code, r²SCAN single point with Bader charges (16 atoms, 324 k-points): 18 s on 16 vCPUs (AMD EPYC)."]}}